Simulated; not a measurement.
{"formula": "LaAu5In", "space_group": "I-4m2", "property": "Mössbauer parameters", "of": {"nucleus": "197Au"}, "method": {"name": "r²SCAN", "program": "dft", "known_error": "Those of linear gold(I) were 11 to 38% too small, and those of square-planar gold(III) up to 1.9 mm/s off, most of all where the measured one is near zero."}, "notes": ["Spin–orbit coupling is left out, which can move the gradients at and beside Au and In. In our tests it moved some heavy elements' by next to nothing, and Bi's in Bi₂Se₃ by over half.", "The line was fitted to shifts from −1.47 to +2.45 mm/s, so one outside that range may be further off."], "caution": "Some of these results are doubtful; see the notes after them.", "values": {"sites": {"Au1": {"isomer_shift_mm_per_s": null, "quadrupole_splitting_mm_per_s": 0.44, "Vzz_1e21_V_per_m2": 4.15, "asymmetry": 0, "Vzz_axis": "along c (towards a neighbouring In)"}, "Au2": {"isomer_shift_mm_per_s": null, "quadrupole_splitting_mm_per_s": 1.0, "Vzz_1e21_V_per_m2": 8.72, "asymmetry": 0.73, "Vzz_axis": "at right angles to c (towards a neighbouring La)"}}}, "structure": {"cell": {"a": 7.246, "c": 5.486}, "sites": [["La", "2a", 0, 0, 0], ["Au", "2c", 0, 0.5, 0.25], ["Au", "8g", 0.3064, 0.3064, 0], ["In", "2d", 0, 0.5, 0.75]], "relaxed_in": "r²SCAN", "starting_structure": "a calculated one, made by putting other elements into a structure from the Materials Project or the Crystallography Open Database and relaxing it with the learned potential PET-OMat"}, "ground_state": {"method": "r²SCAN", "program": "dft", "energy_above_hull_meV_per_atom": 0, "magnetic_order": "none"}, "notes_on_the_results": {"notes": ["The parameters are for atoms at rest. Velocities are for the γ ray of 77.3 keV. The splitting has the sign of eQVzz, for the ground level's tabulated quadrupole moment Q of +547 mb (Stone, IAEA, INDC(NDS)-0833, 2021). A site's number counts its element's sites in the structure's order.", "At Au1 the isomer shift comes out as +0.24 mm/s.", "At Au1, a coarser mesh of k-points changes the quadrupole splitting by 0.03 mm/s.", "At Au2 the isomer shift comes out as +2.71 mm/s.", "By Löwdin's projections in the DFT code, Au1's d orbitals hold 9.73 electrons, and dxy + dx²−y² − (dxz + dyz)/2 − dz² is +0.07, with z along the axis of Vzz; Au2's d orbitals hold 9.68 electrons, and dxy + dx²−y² − (dxz + dyz)/2 − dz² is +0.01, with z along the axis of Vzz. These counts move charge from anions to cations, so they compare only between sites with like neighbours, and to about 0.03 electron. A positive imbalance makes Vzz more positive, but uneven p orbitals, which aren't counted, often outweigh it.", "The isomer shift is against a source in Pt, from the density at the nucleus by a straight line that is fitted to the measured shifts of 12 sites. It misses those by nearly a fifth of their range, so the shift isn't given as a value."]}, "run_times": {"this_property": ["r²SCAN single point with electric field gradients (7 atoms, 2,916 k-points): 2.7 min on 4 vCPUs (Intel Xeon).", "r²SCAN single point with electric field gradients on a coarser k-mesh as a check (7 atoms, 1,372 k-points): 34 s on 4 vCPUs (Intel Xeon).", "r²SCAN single point (7 atoms, 9×9×9 k-mesh): 32 s on 4 vCPUs (AMD EPYC).", "Together these used 15 vCPU-minutes."]}}